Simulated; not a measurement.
{"formula": "Mg5Au6Sn", "space_group": "Cmmm", "property": "band gap", "method": {"name": "HSE06, without phonons or spin–orbit coupling", "program": "dft", "known_error": "In our tests HSE06 closed several narrow gaps, of up to 0.3 eV, and an optical one of 0.75 eV. A zero can also be false where the real crystal has a lower symmetry."}, "values": {"band_gap_eV": 0.0, "band_gap_with_spin_orbit_eV": null}, "structure": {"cell": {"a": 4.627, "b": 13.988, "c": 6.708}, "sites": [["Mg", "2a", 0, 0, 0], ["Mg", "4i", 0, 0.3328, 0], ["Mg", "4j", 0, 0.3349, 0.5], ["Au", "4l", 0, 0.5, 0.2314], ["Au", "8n", 0, 0.1736, 0.2462], ["Sn", "2d", 0, 0, 0.5]], "relaxed_in": "r²SCAN", "starting_structure": "a calculated one from the Alexandria database"}, "ground_state": {"method": "r²SCAN", "program": "dft", "energy_above_hull_meV_per_atom": 36, "band_gap_eV": 0.0, "band_gap_with_spin_orbit_eV": 0.0, "magnetic_order": "none"}, "notes_on_the_results": {"notes": ["HSE06 with spin–orbit coupling wasn't run, since so plain a metal would have no gap with it either."]}, "run_times": {"this_property": ["HSE06 single point with band energies (12 atoms, 72 k-points, bands at 7 k-points): 18 s on 16 vCPUs (AMD EPYC)."]}}